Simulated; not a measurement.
{"formula": "Bi2Ge3S6", "space_group": "R3m", "property": "Bader charges", "method": {"name": "r²SCAN+rVV10, with Bader's analysis of the density", "program": "our DFT code", "known_error": "In our tests on over 100 crystals, our DFT code's and VASP's mean charges of an element differed by 0.01 e in the median, and by about 0.3 e at most, in perchlorates, where our DFT code's match a calculation with all the electrons."}, "notes": ["Sites are numbered by element in the order of the structure's list, and are given only where an element's atoms differ by 0.05 e or more.", "A Bader charge is not an oxidation state: in a salt it's usually smaller, and in an alloy it also counts how the atoms share the space.", "Our own script averages the atoms' charges, and gives any maximum of the density on a bond between two like atoms of a non-metal or metalloid to those atoms.", "Electrons between the atoms, as in an electride, count as an atom's unless the density has a maximum there.", "The values leave out spin–orbit coupling."], "caution": "The crystal's structure or ground state is in some doubt; see the notes after the results.", "structure": {"cell": {"a": 3.808, "c": 60.313}, "sites": [["Bi", "3a", 0, 0, 0], ["Bi", "3a", 0, 0, 0.2684], ["Ge", "3a", 0, 0, 0.4532], ["Ge", "3a", 0, 0, 0.5383], ["Ge", "3a", 0, 0, 0.7295], ["S", "3a", 0, 0, 0.0829], ["S", "3a", 0, 0, 0.1856], ["S", "3a", 0, 0, 0.3602], ["S", "3a", 0, 0, 0.6346], ["S", "3a", 0, 0, 0.806], ["S", "3a", 0, 0, 0.9087]], "relaxed_in": "r²SCAN+rVV10", "starting_structure": "a calculated one from the Alexandria database"}, "values": {"mean_charges_e": {"Bi": 1.21, "Ge": 0.85, "S": -0.83}, "charges_of_unlike_sites_e": {"S1": -0.82, "S2": -0.74, "S3": -0.85, "S4": -1.01, "S5": -0.75, "S6": -0.82}, "mean_basin_volumes_Å3": {"Bi": 21.8, "Ge": 18.3, "S": 25.7}}, "ground_state": {"method": "r²SCAN+rVV10", "program": "our DFT code", "energy_above_hull_meV_per_atom": 130, "magnetic_order": "none"}, "notes_on_the_results": {"notes": ["The remaining notes are on the crystal's structure and ground state.", "Another structure of this formula, one built by analogy with a form of Pb₃Bi₂S₆, in space group C2/m, lies 41 meV per atom below the crystal.", "Spin–orbit coupling takes the ground state's density of states at the Fermi level from 0.16 to 0.21 per eV per atom."]}, "run_times": {"this_property": ["Our DFT code, r²SCAN+rVV10 single point with Bader charges (11 atoms, 338 k-points): 21 s on 16 vCPUs (AMD EPYC)."]}}